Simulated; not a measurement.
{"series": "Loss of an alkene from X in PbX4, in the gas", "what_changes": "the ligand X", "about": "These values are gathered from the members' own records, and the series may have further members that aren't given here. A pair of members is compared in the methods that have both. The methods disagree on it if two put it in opposite orders, each by more than any stated margin, and it's otherwise too close to tell if one is within that margin. Signs are counted likewise. A percentage is null where the mean size is within the margin. Agreement between methods doesn't show that they're right.", "quantities": [{"quantity": "the reaction's enthalpy at 298 K, in kJ/mol", "methods_and_checks": ["Single points, in Gaussian bases, on PBE0-D3(BJ) structures, with shared vibrational and spin–orbit terms. CCSD(T) is in a triple-zeta basis, with MP2's correction to quadruple zeta. A member may never have been made. The check that follows covers only the members that are marked as within it. On 16 measured enthalpies of reductive elimination (of H2, CH4, SiH4 or a halogen, mostly from groups 13 and 14), ωB97M-V is off by a mean of 11 kJ/mol (3.7%), and passes the marks that were set beforehand."], "members": [{"member": "Pb(NEtMe)4 (X = NEtMe, ethylmethylamido)", "ωB97M-V": 74.9, "PBE0-D3(BJ)": 88.2, "r²SCAN-D4": 79.5, "ωB97M(2)": 79.0}, {"member": "Pb(NEt2)4 (X = NEt2, diethylamido)", "ωB97M-V": 78.3, "PBE0-D3(BJ)": 90.0, "r²SCAN-D4": 80.7, "ωB97M(2)": 80.6}, {"member": "Pb(OEt)4 (X = OEt, ethoxo)", "ωB97M-V": 59.0, "PBE0-D3(BJ)": 72.1, "r²SCAN-D4": 68.0, "ωB97M(2)": 61.1, "CCSD(T)": 56.4}, {"member": "Pb(OiPr)4 (X = OiPr, isopropoxo)", "ωB97M-V": 69.3, "PBE0-D3(BJ)": 77.4, "r²SCAN-D4": 74.5, "ωB97M(2)": 71.6}, {"member": "Pb(OtBu)4 (X = OtBu, tert-butoxo)", "ωB97M-V": 74.7, "PBE0-D3(BJ)": 76.4, "r²SCAN-D4": 75.5, "ωB97M(2)": 77.4}], "agreement": {"margin": 4.0, "all methods": {"on_each_member's_sign": {"agree": 5, "disagree": 0}, "on_each_pair's_order": {"agree": 6, "disagree": 0, "too_close_to_tell": 4}}, "PBE0-D3(BJ) against ωB97M-V": {"on_each_member's_sign": {"agree": 5, "disagree": 0}, "on_each_pair's_order": {"agree": 6, "disagree": 0, "too_close_to_tell": 4}, "mean_difference": 9.58, "mean_absolute_difference_as_percent_of_the_mean_size": 13.4, "mean_absolute_difference_in_changes_between_members_as_percent_of_their_mean_size": 63.8}, "r²SCAN-D4 against ωB97M-V": {"on_each_member's_sign": {"agree": 5, "disagree": 0}, "on_each_pair's_order": {"agree": 6, "disagree": 0, "too_close_to_tell": 4}, "mean_difference": 4.4, "mean_absolute_difference_as_percent_of_the_mean_size": 6.2, "mean_absolute_difference_in_changes_between_members_as_percent_of_their_mean_size": 43.4}, "ωB97M(2) against ωB97M-V": {"on_each_member's_sign": {"agree": 5, "disagree": 0}, "on_each_pair's_order": {"agree": 7, "disagree": 0, "too_close_to_tell": 3}, "mean_difference": 2.7, "mean_absolute_difference_as_percent_of_the_mean_size": 3.8, "mean_absolute_difference_in_changes_between_members_as_percent_of_their_mean_size": 10.0}}}, {"quantity": "the saddle point's enthalpy over the separate reactants at 298 K, in kJ/mol", "methods_and_checks": ["Single points, in Gaussian bases, on PBE0-D3(BJ) structures, with shared vibrational and spin–orbit terms. CCSD(T) is in a triple-zeta basis, with MP2's correction to quadruple zeta. A member may never have been made. The check that follows covers only the members that are marked as within it. A check on 9 measured activation energies (of β-hydride elimination from alkyls of B, Al and Ga, and of the decay of SiH4, Si2H6 and GeH4) missed its marks, as only 5 gave a saddle in PBE0. With ωB97M-V added for such saddles, 9 of the same cases give one, and ωB97M-V is off by a mean of 10 kJ/mol (6.3%), and most on Si2H6, whose saddle lies under its products. Its changes between like molecules are 83% off, and too few are clear for a verdict."], "members": [{"member": "Pb(NEtMe)4 (X = NEtMe, ethylmethylamido)", "ωB97M-V": 256.2, "PBE0-D3(BJ)": 228.4, "r²SCAN-D4": 208.6, "ωB97M(2)": 249.9}, {"member": "Pb(NEt2)4 (X = NEt2, diethylamido)", "ωB97M-V": 245.5, "PBE0-D3(BJ)": 219.5, "r²SCAN-D4": 201.0, "ωB97M(2)": 239.1}, {"member": "Pb(OEt)4 (X = OEt, ethoxo)", "note": "PBE0-D3(BJ) gave no saddle here that could be followed down to both sides, so for this barrier the structures and vibrations of the saddle and the reactants are ωB97M-V's.", "ωB97M-V": 245.8, "PBE0-D3(BJ)": 226.3, "r²SCAN-D4": 209.2, "ωB97M(2)": 241.5, "CCSD(T)": 239.8}, {"member": "Pb(OiPr)4 (X = OiPr, isopropoxo)", "note": "PBE0-D3(BJ) gave no saddle here that could be followed down to both sides, so for this barrier the structures and vibrations of the saddle and the reactants are ωB97M-V's.", "ωB97M-V": 245.1, "PBE0-D3(BJ)": 237.3, "r²SCAN-D4": 222.5, "ωB97M(2)": 242.0}, {"member": "Pb(OtBu)4 (X = OtBu, tert-butoxo)", "note": "PBE0-D3(BJ) gave no saddle here that could be followed down to both sides, so for this barrier the structures and vibrations of the saddle and the reactants are ωB97M-V's.", "ωB97M-V": 234.6, "PBE0-D3(BJ)": 223.5, "r²SCAN-D4": 209.4, "ωB97M(2)": 232.5}], "agreement": {"margin": 4.0, "all methods": {"on_each_member's_sign": {"agree": 5, "disagree": 0}, "on_each_pair's_order": {"agree": 2, "disagree": 2, "too_close_to_tell": 6}}, "PBE0-D3(BJ) against ωB97M-V": {"on_each_member's_sign": {"agree": 5, "disagree": 0}, "on_each_pair's_order": {"agree": 3, "disagree": 1, "too_close_to_tell": 6}, "mean_difference": -18.4, "mean_absolute_difference_as_percent_of_the_mean_size": 7.5, "mean_absolute_difference_in_changes_between_members_as_percent_of_their_mean_size": 125.1}, "r²SCAN-D4 against ωB97M-V": {"on_each_member's_sign": {"agree": 5, "disagree": 0}, "on_each_pair's_order": {"agree": 2, "disagree": 2, "too_close_to_tell": 6}, "mean_difference": -35.3, "mean_absolute_difference_as_percent_of_the_mean_size": 14.4, "mean_absolute_difference_in_changes_between_members_as_percent_of_their_mean_size": 157.9}, "ωB97M(2) against ωB97M-V": {"on_each_member's_sign": {"agree": 5, "disagree": 0}, "on_each_pair's_order": {"agree": 7, "disagree": 0, "too_close_to_tell": 3}, "mean_difference": -4.44, "mean_absolute_difference_as_percent_of_the_mean_size": 1.8, "mean_absolute_difference_in_changes_between_members_as_percent_of_their_mean_size": 26.9}}}]}